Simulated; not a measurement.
{"formula": "VRhGa2", "space_group": "P4/mmm", "property": "Bader charges", "method": {"name": "r²SCAN, with Bader's analysis of the density", "program": "our DFT code", "known_error": "In our tests on over 100 crystals, our DFT code's and VASP's mean charges of an element differed by 0.01 e in the median, and by about 0.3 e at most, in perchlorates, where our DFT code's match a calculation with all the electrons."}, "notes": ["A Bader charge is not an oxidation state: in a salt it's usually smaller, and in an alloy it also counts how the atoms share the space.", "Our own script averages the atoms' charges, and gives any maximum of the density on a bond between two like atoms of a non-metal or metalloid to those atoms.", "Electrons between the atoms, as in an electride, count as an atom's unless the density has a maximum there."], "caution": "The crystal's structure or ground state is in some doubt; see the notes after the results.", "values": {"mean_charges_e": {"V": 0.66, "Rh": -0.77, "Ga": 0.05}, "mean_basin_volumes_Å3": {"V": 12.4, "Rh": 16.6, "Ga": 13.7}}, "structure": {"cell": {"a": 2.957, "c": 6.46}, "sites": [["V", "1a", 0, 0, 0], ["Rh", "1b", 0, 0, 0.5], ["Ga", "2h", 0.5, 0.5, 0.2646]], "relaxed_in": "r²SCAN", "starting_structure": "a calculated one from the Alexandria database"}, "ground_state": {"method": "r²SCAN", "program": "our DFT code", "energy_above_hull_meV_per_atom": 75, "magnetic_order": "antiferromagnetic"}, "notes_on_the_results": {"notes": ["The remaining notes are on the crystal's structure and ground state.", "Only some starts reach its moments, and DFT often gives such a metal moments that the real one lacks, so this one's may not be real."]}, "run_times": {"this_property": ["Our DFT code, r²SCAN single point with Bader charges (8 atoms, 800 k-points, spin-polarised): 61 s on 4 vCPUs (Intel Xeon)."]}}